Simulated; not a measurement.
{"step": "O2* → 2 O*", "face": "NbSi₂(10-12)", "about": "Part of a network of reactions for the thermal atomic layer deposition of NbSi2 on itself. The slab was cut from the crystal at rev-vdW-DF2's lattice (a = 4.810, c = 6.607 Å), and is 7.6 Å thick, with its lowest 52% of atoms held and Si outermost. In rev-vdW-DF2 it had the lowest surface energy, by only 1 to 3%, of 24 endings of 6 low-index faces that aren't polar, each in its smallest cell, at chemical potentials midway between those of the film's equilibria with its two neighbouring solids. In rev-vdW-DF2's tests of this slab with Cl, CO and an adatom, a finer k-mesh than the energies' moved an energy of adsorption by up to 0.006 eV (0.5%), a wider cell (where the site was the same) by 0.01 eV (1.0%), and more held layers by 0.03 eV (2.5%), where the percentages are of those energies' mean size.", "method": "Plane-wave PAW DFT in our DFT code. rev-vdW-DF2 made the structures and vibrations, from starts that learned potentials proposed, and r²SCAN+rVV10, optB88-vdW and RPBE are single points on those structures. optB88-vdW is close kin to rev-vdW-DF2, so their agreement shows little, and RPBE has no dispersion, so it binds large fragments too weakly. A star marks what is adsorbed. Each fragment is alone in its cell on a clean face, where a film that grows is crowded and rough. Energies are electronic, with no zero-point energy unless they say so. The slab is Nb27Si60, with its lowest 45 atoms held, in a cell of 1.53 nm² by 22.5 Å, with a dipole correction. Its k-mesh is 2×2 shifted for structures and 3×3 shifted for energies, which are extrapolated from a Gaussian smearing of 0.2 eV. Each energy had a search for lower electronic states. rev-vdW-DF2's also tested for a magnet, and the other methods have spin only where it found one. Wavenumbers are with the slab held still, so by the reduced mass the stretch of a bond to one of its atoms is too low, by up to about half where that atom is much the lighter. Reactants and products are each at their lowest found, and apart, from runs that aren't among those timed here. For a metal complex that any cycle doses, a whole silane, H2, O2, O3 and N2O, that is only among the forms in which it lands from the gas. Free molecules and solids were relaxed in rev-vdW-DF2 too, in cells and meshes of their own, and each method has one cutoff for them and the slab. Atoms count as bonded within 1.22 times the sum of their covalent radii plus 0.1 Å, and hollows of different stacking aren't told apart.", "search": "The learned potential PET-MAD began 18 scans and 40 guesses with the bonds half made, and refined the lowest, which it also tried at 24 other places. Another learned potential climbed from 32 copies of the lowest tops. DFT tried 2 of the lowest paths, and a lower one may exist. Moves between sites and conformers are taken to be faster than the step. One calculator jumped between all these structures, which is the likely cause of any warning on its trajectory's energy.", "known_errors": ["Against 15 barriers of small molecules on Ru, Rh, Ir and NiAl, derived from measurements (three are those of functionals that match molecular beams, one of them RPBE), the mean absolute error was 0.41 eV (46% of the mean size) in rev-vdW-DF2, 0.50 (55%) in r²SCAN+rVV10, 0.35 (39%) in optB88-vdW and 0.16 (18%) in RPBE. On average rev-vdW-DF2 put the 7 from the gas 0.56 eV (77%) too low, the 5 splittings on the surface 0.29 eV (31%) too low and the 3 recombinations 0.28 eV (22%) too high. In rev-vdW-DF2, 29 differences between them of over 0.2 eV (0.87 on average) were 58% off, and 86% had the right sign. So rev-vdW-DF2 missed our pass mark (0.2 eV and 25%, with differences under 50% off and 85% right in sign). RPBE met it. Trends between faces are barely tested. No measured case had a halogen, a precursor or a large ligand, or was on Mo or a silicide.", "A random 162 steps were searched again on PET-MAD alone, about three times as hard and from another seed. In rev-vdW-DF2 its top was over 0.1 eV lower (about 14% of a typical barrier) in 24, and that much higher in 11. Only 10 of the lower ones were converged saddles that lead to the products, and those were at most 0.5 eV lower.", "As a test of the program alone, VASP made r²SCAN+rVV10 single points on the same structures for 1099 steps of smaller fragments without spin. Its barriers differed from our DFT code's by a mean 0.004 eV (0.6% of their mean size), and by at most 0.03."], "outcome": "On the lowest proposed path DFT found no saddle, and its start relaxed straight to the products. The top is no stationary point: DFT relaxed it with its reacting coordinates held where PET-MAD's path was highest, and with springs on any other bond within the adsorbate that was about to part.", "top_above_the_reactants_eV": {"rev-vdW-DF2": -0.1, "r²SCAN+rVV10": 0.06, "optB88-vdW": -0.08, "RPBE": 0.04, "range": "0.16 eV, of values near zero (0.16 eV without RPBE)"}, "top_above_the_free_molecule_eV": {"rev-vdW-DF2": -2.73, "r²SCAN+rVV10": -2.57, "optB88-vdW": -2.8, "RPBE": -1.93, "range": "0.87 eV, 35% of their mean size (0.23 eV without RPBE)", "signs": "agree"}, "reaction_energy_eV": {"rev-vdW-DF2": -5.13, "r²SCAN+rVV10": -5.27, "optB88-vdW": -5.29, "RPBE": -4.72, "range": "0.57 eV, 11% of their mean size (0.16 eV without RPBE)", "signs": "agree"}, "rates": {"about": "By transition-state theory, at kT/h over the highest in free energy of the top and the two sides, with no tunnelling, diffusion or count of equivalent paths. Where two fragments meet, a constant is per site, and is to be multiplied by both coverages. The adsorbate's atoms vibrate harmonically on a rigid slab, with imaginary modes and those under 50 cm⁻¹ raised to that, which understates the entropy of what is loosely bound.", "°C": [200, 300, 400], "forward": {"rev-vdW-DF2_zero_point_change_to_the_top_eV": -0.02, "rev-vdW-DF2_prefactor_over_the_top_at_300_°C_per_s": "3.3e+12", "log10_rate_constant_per_s": {"rev-vdW-DF2": [13.0, 13.1, 13.1], "r²SCAN+rVV10": [12.0, 12.1, 12.2], "optB88-vdW": [13.0, 13.1, 13.1], "RPBE": [12.2, 12.3, 12.3], "range": [1.0, 1.0, 0.9], "range_without_RPBE": [1.0, 1.0, 0.9]}}, "backward": {"rev-vdW-DF2_zero_point_change_to_the_top_eV": -0.03, "rev-vdW-DF2_prefactor_over_the_top_at_300_°C_per_s": "1.3e+13", "log10_rate_constant_per_s": {"rev-vdW-DF2": [-40.8, -31.2, -24.5], "r²SCAN+rVV10": [-43.4, -33.5, -26.5], "optB88-vdW": [-42.5, -32.6, -25.7], "RPBE": [-37.2, -28.4, -22.2], "range": [6.2, 5.1, 4.3], "range_without_RPBE": [2.6, 2.3, 2.0]}}, "from_the_gas": {"about": "Of an ideal gas that is trapped at every collision, and then either leaves or takes this step, on 15 sites a nm².", "collisions_per_site_and_s_at_10_Pa": [14000.0, 13000.0, 12000.0], "log10_chance_per_collision": {"rev-vdW-DF2": [0.0, 0.0, 0.0], "r²SCAN+rVV10": [0.0, 0.0, 0.0], "optB88-vdW": [0.0, 0.0, 0.0], "RPBE": [0.0, 0.0, 0.0], "range": [0.0, 0.0, 0.0], "range_without_RPBE": [0.0, 0.0, 0.0]}}}, "in_rev-vdW-DF2": {"apart": {"O2*": "O to 1 Nb; O to 1 Si", "O*": "O to 2 Nb and 1 Si"}, "along_the_path": {"top": {"eV_against_the_top_on_the_structures_mesh": 0.0, "parting_O1–O2_Å": 1.5, "bonded": "O to 1 Nb and 1 Si; O to 1 Nb"}, "after": {"eV_against_the_top_on_the_structures_mesh": -4.56, "parting_O1–O2_Å": 2.69, "bonded": "O to 1 Nb and 1 Si; O to 2 Nb and 1 Si"}}, "at_the_top": {"bonds_to_the_slab_Å": {"O1–Si(s)": [1.74], "O1–Nb(s)": [2.27], "O2–Nb(s)": [2.01]}, "own_bonds_Å": {"O1–O2": 1.5}, "bader_charge_e": -1.41, "bader_charges_e": {"O1": -0.87, "O2": -0.54}, "work_function_eV": {"clean": 4.98, "with_it": 5.07}, "d_band_centre_of_the_bonded_atoms_when_clean_eV": 0.64, "largest_move_of_a_slab_atom_Å": 0.24, "wavenumbers_cm-1": "58i 175 232 330 492 607", "structure_Å": "O1 0.00 0.00 1.13; O2 0.38 1.44 0.97; Nb(s) 1.31 0.63 -0.61; Si(s) -1.14 -0.65 -0.01"}}, "notes": ["Another path has a saddle in rev-vdW-DF2, at +0.12 eV from this top.", "In rev-vdW-DF2, optB88-vdW the top lies below the reactants or the products, so the barrier is only the rise to the higher of those."], "doubts": ["Some of these results are doubtful; see the notes after them."], "notes_on_the_results": {"doubts": ["O* moves an atom of the slab by 0.78 Å, so it doesn't simply lie on the face as that was cut.", "On PET-MAD the molecule broke as it landed in 36 of 40 tries, so it probably also has a faster way to split than this one."]}, "run_times": ["a search for a fragment's poses with the learned potential PET-MAD (89 atoms): 298 s on 16 vCPUs (AMD EPYC).", "a search for a step's saddles with the learned potential PET-MAD (89 atoms): 1,386 s on 16 vCPUs (AMD EPYC).", "rev-vdW-DF2 search for a saddle and its ends in our DFT code, with the learned potential PET-MAD choosing the steps, 2 runs (89 atoms): 174 to 1,198 s each on 16 vCPUs (AMD EPYC, Intel Xeon).", "rev-vdW-DF2 relaxation of a slab in our DFT code (87 atoms): 33 s on 16 vCPUs (AMD EPYC).", "rev-vdW-DF2 single point on a slab in our DFT code, with a search for lower electronic states, 3 runs (87 to 89 atoms): 16 to 300 s each on 16 vCPUs (AMD EPYC, Intel Xeon).", "r²SCAN+rVV10 single point on a slab in our DFT code, with a search for lower electronic states, 2 runs (87 to 89 atoms): 117 to 126 s each on 16 vCPUs (AMD EPYC).", "optB88-vdW single point on a slab in our DFT code, with a search for lower electronic states, 2 runs (87 to 89 atoms): 36 to 104 s each on 16 vCPUs (AMD EPYC, Intel Xeon).", "RPBE single point on a slab in our DFT code, with a search for lower electronic states, 2 runs (87 to 89 atoms): 31 s each on 16 vCPUs (AMD EPYC).", "searches for saddles and their ends with a learned potential, and not DFT (89 atoms): 8 s on one shared H100.", "rev-vdW-DF2 force constants of an adsorbate by finite differences in our DFT code (89 atoms): 214 s on 16 vCPUs (AMD EPYC)."]}